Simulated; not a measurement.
{"formula": "LiSn2As2", "space_group": "R-3m", "property": "sound speeds, the Debye temperature, and rough estimates of the thermal conductivity", "method": {"name": "Christoffel's equation for sound, starting from the crystal as relaxed in BEEF-vdW", "program": "VASP 6.6.1", "run_in": "BEEF-vdW", "by_quantity": ["Debye temperature, longitudinal speed of sound, transverse speed of sound: BEEF-vdW, from the elastic constants"], "in_general": "The elastic constants, from strained cells in the ground state's own method, give the speeds and the Debye temperature. Cahill's model gives the conductivity of a glass, and Slack's formula a rough one for the crystal, with no scattering calculated and the anharmonicity guessed from Poisson's ratio. In our test on 51 measured crystals, with r²SCAN's elastic constants, Slack's was typically off by a factor of 2.6, either way. The ground state's own program gives the stresses. Our own scripts fit the elastic constants to them, and apply the published formulas.", "caveats": ["The real crystal has Sn in place of some of this Li. This is the ideal LiSn₂As₂."]}, "structure": {"cell": {"a": 4.074, "c": 26.04}, "sites": [["Li", "3a", 0, 0, 0], ["Sn", "6c", 0, 0, 0.2164], ["As", "6c", 0, 0, 0.396]], "relaxed_in": "BEEF-vdW", "starting_structure": "a calculated one, made by putting other elements into a structure from the Materials Project or the Crystallography Open Database and relaxing it with the learned potential PET-OMat"}, "values": {"longitudinal_sound_speed_of_a_polycrystal_in_km/s": 3.08, "shear_sound_speed_of_a_polycrystal_in_km/s": 1.61, "Debye_mean_of_the_sound_speeds_in_km/s": 1.67, "highest_sound_speed_in_any_direction_in_km/s": 3.9, "lowest_sound_speed_in_any_direction_in_km/s": 0.99, "acoustic_impedance_of_a_polycrystal_in_MRayl": 16.2, "Debye_temperature_from_the_elastic_constants_in_K": 170, "least_lattice_thermal_conductivity_at_300_K_by_Cahill's_model_in_W/(m_K)": 0.4, "lattice_thermal_conductivity_at_300_K_by_Slack's_formula_in_W/(m_K)": null}, "notes_on_the_results": {"notes": ["Sound, from the elastic constants by VASP's BEEF-vdW: in a polycrystal 3.08 km/s lengthwise and 1.61 in shear, from a bulk modulus of 31.8 GPa, a shear modulus of 13.6 GPa and a density of 5.25 g/cm³. Its acoustic impedance is 16.2 MRayl.", "The three waves' speeds in km/s are 3.87, 2.31 and 0.99 along a; 2.76, 1.11 and 1.11 along c. Over all directions they range from 0.99 to 3.90.", "Debye temperature: 170 K, from a mean speed of 1.67 km/s, which is over the single crystal's directions and weights the slowest waves most.", "Cahill's model gives 0.40 W/(m K) at 300 K for the conductivity that its lattice would have as a glass, which is roughly the least that it could have.", "In BEEF-vdW it is a metal, whose electrons carry and scatter heat, so Slack's estimate is left out."]}, "run_times": {"this_calculation": ["The learned potential PET-OMat, finite-difference Hessian to precondition DFT's relaxation, 4 runs (5 atoms): 8 to 9 s each on 4 vCPUs (AMD EPYC), summing to 34 s.", "VASP, BEEF-vdW relaxation in a fixed cell for the elastic constants, 4 runs (5 atoms, 17×17×17 k-mesh): from 51 min (3 steps) to 63 min (4 steps) on 16 vCPUs (AMD EPYC), summing to 3.7 h.", "Together these used 60 vCPU-hours."]}}